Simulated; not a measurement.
{"formula": "Hf5Sn3Ge", "space_group": "P6_3/mcm", "property": "relaxed structure and formation energy", "method": {"name": "r²SCAN", "program": "dft", "known_error": "On alloys and other crystals with few anions or none in our tests, it missed measured formation enthalpies by 0.05 eV per atom and volumes by 1.5% on average. Its competing phases and elements may have used any of our builds. Put on one zero, their energies agreed within 0.13 meV per atom in nine of ten, but about one magnetic run in fifty ended in another state."}, "notes": ["A learned potential took the relaxation's first steps, and DFT finished it. No distortion of lower symmetry was looked for, except any that an order of spins or orbitals brings, so the crystal may be unstable against one.", "The values with spin–orbit coupling rest on a further run, with no atom moved. All the others leave it out.", "The hull is built from a list of measured and predicted phases of these elements, in the same method. Most of those were relaxed by a learned potential and then loosely by DFT, which in a few left the potential's cell as it was.", "In our tests the cohesive energies of 22 transition metals missed by 0.4 eV per atom on average, and a compound carries its elements' errors in proportion.", "The states at the Fermi level are averaged over about 0.1 eV.", "A label such as Hf1 counts that element's sites, in the structure's order.", "The formation energy is relative to hcp Hf, grey Sn and diamond Ge.", "Our list of phases has no other structure of this formula, so none was compared.", "r²SCAN puts grey tin, the reference for Sn, about 0.1 eV per atom too far below white tin, the metal (against the real difference in Mehl et al., arXiv:2010.07168). So a metal's formation energy can be about 0.1 eV too high for each Sn atom, as our fit to measured intermetallics also finds, with a wide scatter. That changes its energy above the hull only where elemental Sn is a competing phase."], "values": {"formation_energy_eV_per_atom": -0.581, "energy_above_hull_meV_per_atom": 0, "cohesive_energy_eV_per_atom": 5.63, "band_gap_eV": 0.0, "states_at_fermi_level_per_eV_per_atom": 0.41, "unenhanced_sommerfeld_coefficient_mJ_per_K2_per_mol_of_atoms": 0.96, "density_g_per_cm3": 11.78, "volume_Å3_per_atom": 20.7, "magnetic_order": "none", "formation_energy_with_spin_orbit_eV_per_atom": -0.583, "band_gap_with_spin_orbit_eV": 0.0, "states_at_fermi_level_with_spin_orbit_per_eV_per_atom": 0.42, "dimensions_of_bonding": 3, "is_polar": false, "nearest_neighbours_Å": {"Hf–Ge": 2.7, "Hf–Hf": 2.91, "Hf–Sn": 2.94}, "neighbours": {"Hf1": "8 Hf (2 at 2.91 and 6 at 3.52 Å) and 6 Sn at 3.02 Å", "Hf2": "2 Ge at 2.70 Å, 5 Sn (1 at 2.94, 2 at 2.99 and 2 at 3.11 Å) and 8 Hf (4 at 3.52 and 4 at 3.69 Å)", "Sn": "9 Hf at 2.94 to 3.11 Å and 2 Sn at 3.43 Å", "Ge": "6 Hf at 2.70 Å and 2 Ge at 2.91 Å"}, "shortest_distances_of_other_pairs_Å": {"Sn–Ge": 3.69}, "lowest_mixture_of_other_formulas": [{"formula": "Hf5Sn4", "space_group": "P6_3/mcm", "share_of_atoms": 0.75, "formation_energy_eV_per_atom": -0.436, "structure_is_from": "the Materials Project"}, {"formula": "Hf5Ge4", "space_group": "Pnma", "share_of_atoms": 0.25, "formation_energy_eV_per_atom": -0.763, "structure_is_from": "the Materials Project"}], "energy_above_that_mixture_meV_per_atom": -63}, "structure": {"cell": {"a": 8.602, "c": 5.813}, "sites": [["Hf", "4d", "1/3", "2/3", 0], ["Hf", "6g", 0.264, 0, 0.25], ["Sn", "6g", 0.6063, 0, 0.25], ["Ge", "2b", 0, 0, 0]], "relaxed_in": "r²SCAN", "before_relaxation": {"source": "a guess, made by putting other elements into another crystal's structure, and relaxing or resizing it with learned potentials", "space_group": "P6_3/mcm", "cell": {"a": 8.585, "c": 5.808}, "sites": [["Hf", "4d", "1/3", "2/3", 0], ["Hf", "6g", 0.263, 0, 0.25], ["Sn", "6g", 0.6062, 0, 0.25], ["Ge", "2b", 0, 0, 0]]}}, "notes_on_the_results": {"notes": ["The relaxed crystal is itself among the listed phases, one built by analogy with a form of Zr₅Sn₃Si.", "No lower state came from starting with parallel or opposed spins. The first, coarse run had moments, which died in the relaxation."]}, "run_times": {"relaxation_and_ground_state": ["The learned potential PET-MAD, first guess at the structure, which DFT may not use (18 atoms): 12 s on 4 vCPUs (AMD EPYC).", "r²SCAN single point, 7 runs (18 atoms): from 22 s to 2.2 min (both of those: 96 k-points, spin-polarised, light settings) on 4 vCPUs (Intel Xeon), summing to 7.2 min.", "r²SCAN single point, 4 runs: from 23 s to 57 s (both of those: 36 atoms, 48 k-points, spin-polarised, light settings) on 16 vCPUs, summing to 2.2 min.", "r²SCAN relaxation, 2 runs (18 atoms, 175 k-points, spin-polarised, 5 steps): 53 to 54 s each on 16 vCPUs (Intel Xeon).", "r²SCAN single point with band energies (18 atoms, 175 k-points, bands at 78 k-points): 42 s on 16 vCPUs (Intel Xeon).", "r²SCAN single point with density of states (18 atoms, 80 k-points, 640-point k-mesh for the density of states): 19 s on 16 vCPUs (Intel Xeon).", "r²SCAN+SOC single point with density of states (18 atoms, 80 k-points, 640-point k-mesh for the density of states): 73 s on 16 vCPUs (AMD EPYC).", "Together these used 2.2 vCPU-hours."]}}